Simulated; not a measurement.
{"formula": "Zr3Ni8Al", "space_group": "R3m", "property": "plasma frequency and Fermi velocity", "method": {"name": "r²SCAN", "program": "The DFT code and BoltzTraP2 26.3.1", "known_error": "In our tests on 28 metals, its plasma frequencies missed the measured ones by 13% in the median and were mostly too high, most of all in the magnets Fe and FeSn, at 1.7 and 2.6 times the measured."}, "notes": ["BoltzTraP2 interpolated the bands from 396 irreducible k-points. The sums over the Fermi surface are at 300 K, without spin–orbit coupling. The plasma frequency is Drude's, unscreened. All electrons are taken to have one mean free path λ, which isn't calculated. Correlations that make electrons heavier are left out.", "These are the figures of the magnetic order that is given, and can change much with that order."], "caution": "The crystal's structure or ground state is in some doubt; see the notes after the results.", "structure": {"cell": {"a": 4.828, "c": 23.688}, "sites": [["Zr", "3a", 0, 0, 0], ["Zr", "3a", 0, 0, 0.127], ["Zr", "3a", 0, 0, 0.5138], ["Ni", "3a", 0, 0, 0.3173], ["Ni", "3a", 0, 0, 0.8179], ["Ni", "9b", 0.1664, 0.8336, 0.4012], ["Ni", "9b", 0.1683, 0.8317, 0.9016], ["Al", "3a", 0, 0, 0.6377]], "relaxed_in": "r²SCAN", "starting_structure": "a calculated one from the Alexandria database"}, "values": {"plasma_frequency_eV": 2.65, "rms_fermi_velocity_1e5_m_per_s": 2.26, "resistivity_times_mean_free_path_1e-16_ohm_m2": 16.9, "lowest_plasma_frequency_eV": 2.61, "highest_plasma_frequency_eV": 2.73, "resistivity_times_mean_free_path_along_best_axis_1e-16_ohm_m2": 16.0, "resistivity_times_mean_free_path_along_worst_axis_1e-16_ohm_m2": 17.5, "spin_polarisation_of_current_percent": 21}, "ground_state": {"method": "r²SCAN", "program": "dft", "energy_above_hull_meV_per_atom": 57, "magnetic_order": "ferromagnetic", "kind_of_order_is_decided_in_this_method": false}, "notes_on_the_results": {"notes": ["The plasma frequency is 2.61 eV in the ab plane and 2.73 along c, with a root mean square of 2.65.", "The resistivity times λ is 17.5 × 10⁻¹⁶ Ω m² in the ab plane and 16.0 along c, with a harmonic mean of 16.9.", "The mean plasma frequency is 2.06 eV for the majority spin and 1.66 eV for the minority spin, which add in squares. In these sums the two spins have 0.35 and 0.34 states per eV and atom, with root-mean-square velocities of 2.47 and 2.02 × 10⁵ m/s. With one relaxation time, the current's spin polarisation is 21%, in favour of the majority spin.", "The remaining notes are on the crystal's structure and ground state.", "Learned potentials relaxed some other structures of this formula and put them higher, and DFT didn't calculate them, so one may still be lower.", "The magnetic order is undecided, since the lowest states are too close to rank with confidence. DFT often gives a metal weak moments that the real one lacks, so this one's may not be real."]}, "run_times": {"this_property": ["r²SCAN single point with band energies, 5 runs (12 atoms, 500 k-points, spin-polarised): from 38 s (bands at 396 k-points) to 95 s (bands at 320 k-points) on 16 vCPUs, summing to 4.6 min.", "BoltzTraP2, band interpolation and Boltzmann transport, 3 runs (12 atoms): from 5 s (18 bands, 58 irreducible k-points) to 6 s (19 bands, 396 irreducible k-points) on 4 vCPUs (AMD EPYC), summing to 17 s.", "Together these used 74 vCPU-minutes."]}}